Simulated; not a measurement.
{"formula": "TaCo2Zn", "space_group": "Fm-3m", "property": "optical response and colour of a metal", "method": {"name": "r²SCAN", "program": "dft", "known_error": "In our tests on 21 metals, its reflectance near 633 nm missed the measured one by 4 percentage points in the median, but by 19 to 28 in copper, TiN and AuAl₂, and in an earlier test by 38 in VN."}, "notes": ["The spectrum is that of independent particles, without local fields or spin–orbit coupling. The free electrons' damping isn't calculated, but taken as 0.1 eV. The transitions between bands are smeared by 0.1 eV, and their lifetimes, which would smooth peaks and dips, are left out.", "A reflectance is a flat surface's at normal incidence, and the colour is that of its mirror reflection in daylight. They and ε are means over polarisations. The film is free-standing and has that mean ε, and the sunlight is AM1.5G. The sphere is far smaller than the wavelength, and a value for a range is a mean over photon energy.", "These are the figures of the magnetic order that is given, and can change much with that order. The plasma energy and colour can be far off if the moments are false. Its magnetic order, with its orbitals, has less symmetry than the structure, and so adds to any difference between polarisations. Domains, or warmth, would average that part out.", "The lowest plasmon is taken as the first energy at which ε₁ rises through zero with an ε₂ under 2, or under 5 if that zero is sharp. The strongest peak of energy loss can lie far higher. Over 8 eV ε₁ often grazes zero, so the plasmon can be many eV wide, and another zero could have counted. Its energy hasn't been tested against measurement.", "The remaining notes are on the crystal's structure and ground state.", "r²SCAN can give a metal moments that are too large, or that the real one lacks, and can choose the wrong order."], "caution": "The crystal's structure or ground state is in some doubt; see the notes after the results.", "structure": {"cell": {"a": 5.904}, "sites": [["Ta", "4a", 0, 0, 0], ["Co", "8c", 0.25, 0.25, 0.25], ["Zn", "4b", 0.5, 0.5, 0.5]], "relaxed_in": "r²SCAN", "starting_structure": "a calculated one from the Materials Project"}, "values": {"unscreened_plasma_energy_of_free_electrons_eV": 3.73, "polarisation_of_plasmon_and_onset": "in the direction in which the crystal conducts best", "lowest_plasmon_eV": 16.66, "interband_onset_eV": null, "reflectance_percent": {"450 nm": 54, "550 nm": 52, "633 nm": 50, "650 nm": 50}, "permittivity_at_633_nm": {"ε1": 16, "ε2": 22}, "interband_ε2": {"0.5 eV": 18, "0.75 eV": 16, "1 eV": 15, "1.25 eV": 18, "1.5 eV": 19, "2 eV": 22, "3 eV": 22, "5 eV": 8.6}, "colour_CIELAB": {"L*": 77, "a*": 0, "b*": -3, "C*": 3}, "sunlight_absorbed_by_an_opaque_piece_percent": 48, "daylight_through_a_10_nm_film_percent": 17, "width_of_hyperbolic_range_eV": null, "absorption_of_a_small_sphere_in_water_um2_per_um3": {"400 to 700 nm": 8.4, "700 to 1350 nm": 4.1}, "mean_interband_ε2_from_800_to_2500_nm": 17}, "ground_state": {"method": "r²SCAN", "program": "dft", "energy_above_hull_meV_per_atom": 0, "magnetic_order": "antiferromagnetic"}, "notes_on_the_results": {"notes": ["The free electrons' plasma energy is 3.73 eV (4.5 at 8° from b, 4.5 at 8° from a and 1.2 along c). The plasmon is given for light polarised in the direction in which the crystal conducts best. That polarisation's ε₁ first rises through zero at 0.89 eV, but with an ε₂ of 20 that is too damped to count as a plasmon. The lowest zero that is sharp, or has little loss, is the plasmon at 16.66 eV.", "Up to 8 eV, the mean ε₂ of the transitions between bands has local peaks of 26 at 2.6 eV and 6.5 at 7.2 eV. For light polarised in the direction in which the crystal conducts best, the ε₂ of the transitions between bands is already over 1 at 0.3 eV, the lowest energy that is looked at, so no onset is given. A clear window, in which it stays under 1 just above the plasmon, is looked for only where the plasmon lies under 5 eV.", "At 633 nm, depending on the polarisation, the reflectance runs from 47 to 56%, a contrast of 9 points.", "The absorption of a small sphere of it in water has no strong, clear peak between 0.5 and 5 eV, but rises to 60 μm² per μm³ by 5 eV. The sphere's plasmon needs ε₁ near −3.5 and a small ε₂.", "From 0.3 eV, the lowest energy that is looked at, to 0.58 eV the crystal is hyperbolic: ε₁ is negative for one polarisation and positive for another, and in both larger in size than ε₂. The loss matters least at 0.41 eV, where ε is −77 + 47i along a and 27 + 17i along c. Its upper end is set by the negative ε₁, and just beyond it ε is −27 + 28i along a.", "The order of its spins splits polarisations that the structure makes alike, so its contrast between polarisations and any hyperbolic range may owe something to that order, and aren't given as values.", "The remaining notes are on the crystal's structure and ground state.", "In its magnetic order, a distortion strains the crystal by up to 2.5%, which is averaged out in the structure that is given."]}, "run_times": {"this_property": ["r²SCAN single point with independent-particle optics (8 atoms, 864 k-points, 123 bands, k·p interpolation between the k-points, spin-polarised): 5.0 min on 4 vCPUs (AMD EPYC)."]}}